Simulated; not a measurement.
{"formula": "Ta2CoNiIr2Zn2", "space_group": "P-4m2", "property": "relaxed structure and formation energy", "method": {"name": "r²SCAN", "program": "dft", "known_error": "On magnetic metals in our tests, it missed measured formation enthalpies by 0.08 eV per atom and volumes by 2% on average. Its competing phases and elements may have used any of our builds. Put on one zero, their energies agreed within 0.13 meV per atom in nine of ten, but about one magnetic run in fifty ended in another state."}, "notes": ["A learned potential took the relaxation's first steps, and DFT finished it. No distortion of lower symmetry was looked for, except any that an order of spins or orbitals brings, so the crystal may be unstable against one.", "The values with spin–orbit coupling rest on a further run, with no atom moved and the spins started along c. All the others leave it out.", "The hull is built from a list of measured and predicted phases of these elements, in the same method. Most of those were relaxed by a learned potential and then loosely by DFT, which in a few left the potential's cell as it was.", "In our tests the cohesive energies of 22 transition metals missed by 0.4 eV per atom on average, and a compound carries its elements' errors in proportion.", "The states at the Fermi level are averaged over about 0.1 eV.", "A label such as Ir1 counts that element's sites, in the structure's order.", "Our list of phases has no other structure of this formula, so none was compared.", "r²SCAN puts the magnetic metals Cr, Fe and Co too low in energy beside many of their compounds, so one that has been made can seem unstable, most of all where that element is among its competing phases. In our tests, the formation energies of CoSb, Co₂P, Zr₂Co, HfCo₂, FeGe, FeSi and Cr₃Si lay about 0.1 to 0.2 eV per atom above measured ones, but those of Pt's alloys with Cr or Fe (CrPt₃, FePt, FePt₃ and Fe₃Pt) lay about as far below.", "r²SCAN can give a metal moments that are too large, or that the real one lacks, and can choose the wrong order."], "values": {"formation_energy_eV_per_atom": -0.433, "energy_above_hull_meV_per_atom": 19, "cohesive_energy_eV_per_atom": 5.74, "band_gap_eV": 0.0, "states_at_fermi_level_per_eV_per_atom": 0.44, "unenhanced_sommerfeld_coefficient_mJ_per_K2_per_mol_of_atoms": 1.05, "density_g_per_cm3": 14.65, "volume_Å3_per_atom": 14.1, "magnetic_order": "antiferromagnetic", "kind_of_order_is_decided_in_this_method": true, "net_moment_μB_per_formula_unit": 0.0, "formation_energy_with_spin_orbit_eV_per_atom": -0.434, "band_gap_with_spin_orbit_eV": 0.0, "states_at_fermi_level_with_spin_orbit_per_eV_per_atom": 0.44, "dimensions_of_bonding": 3, "is_polar": false, "nearest_neighbours_Å": {"Ta–Co": 2.63, "Ta–Ir": 2.63, "Co–Zn": 2.64, "Ir–Zn": 2.64, "Ni–Zn": 2.64}, "neighbours": {"Ta": "2 Co at 2.63 Å, 4 Ir (2 at 2.63 and 2 at 2.64 Å), 2 Ni at 2.64 Å and 6 Zn (5 at 3.04 and 1 at 3.05 Å)", "Co": "4 Ta at 2.63 Å, 4 Zn at 2.64 Å and 6 Ir at 3.04 Å", "Ni": "4 Zn at 2.64 Å, 4 Ta at 2.64 Å and 6 Ir at 3.04 Å", "Ir1": "4 Ta at 2.63 Å, 4 Zn at 2.64 Å, 4 Co at 3.04 Å and 2 Ni at 3.04 Å", "Ir2": "4 Zn at 2.64 Å, 4 Ta at 2.64 Å, 4 Ni at 3.04 Å and 2 Co at 3.04 Å", "Zn": "2 Co at 2.64 Å, 4 Ir at 2.64 Å, 2 Ni at 2.64 Å and 6 Ta (5 at 3.04 and 1 at 3.05 Å)"}, "lowest_mixture_of_other_formulas": [{"formula": "TaIr2Zn", "space_group": "I4/mmm", "share_of_atoms": 0.464, "formation_energy_eV_per_atom": -0.64, "structure_is_from": "Alexandria"}, {"formula": "TaCo2Zn", "space_group": "Fm-3m", "share_of_atoms": 0.25, "formation_energy_eV_per_atom": -0.216, "structure_is_from": "the Materials Project"}, {"formula": "TaNi5Zn2", "space_group": "I4/mmm", "share_of_atoms": 0.143, "formation_energy_eV_per_atom": -0.304, "structure_is_from": "Alexandria"}, {"formula": "Ta3Ir", "space_group": "Pm-3n", "share_of_atoms": 0.071, "formation_energy_eV_per_atom": -0.542, "structure_is_by_analogy": true}, {"formula": "NiZn", "space_group": "P4/mmm", "share_of_atoms": 0.071, "formation_energy_eV_per_atom": -0.254, "structure_is_from": "the Materials Project"}], "energy_above_that_mixture_meV_per_atom": 19}, "structure": {"cell": {"a": 4.303, "c": 6.089}, "sites": [["Ta", "2g", 0, 0.5, 0.2497], ["Co", "1a", 0, 0, 0], ["Ni", "1c", 0.5, 0.5, 0.5], ["Ir", "1b", 0.5, 0.5, 0], ["Ir", "1d", 0, 0, 0.5], ["Zn", "2g", 0, 0.5, 0.7501]], "relaxed_in": "r²SCAN", "before_relaxation": {"source": "a calculated one from the Open Quantum Materials Database", "space_group": "P-4m2", "cell": {"a": 4.329, "c": 6.127}, "sites": [["Ta", "2g", 0, 0.5, 0.2495], ["Co", "1a", 0, 0, 0], ["Ni", "1c", 0.5, 0.5, 0.5], ["Ir", "1b", 0.5, 0.5, 0], ["Ir", "1d", 0, 0, 0.5], ["Zn", "2g", 0, 0.5, 0.75]]}}, "notes_on_the_results": {"notes": ["The formation energy is relative to bcc Ta, ferromagnetic fcc Co (lower in r²SCAN than its usual form), ferromagnetic fcc Ni, fcc Ir and hcp Zn."]}, "run_times": {"relaxation_and_ground_state": ["The learned potential PET-OMat, first guess at the structure, which DFT may not use (8 atoms): 13 s on 4 vCPUs (AMD EPYC).", "r²SCAN single point, 10 runs: from 10 s (8 atoms, 392 k-points, light settings) to 46 s (8 atoms, 768 k-points, spin-polarised) on 4 vCPUs (AMD EPYC), summing to 4.7 min.", "r²SCAN single point, 3 runs (16 atoms, spin-polarised): from 23 s (256 k-points, light settings) to 30 s (384 k-points) on 16 vCPUs (AMD EPYC), summing to 78 s.", "r²SCAN relaxation, 3 runs (spin-polarised): from 14 s (8 atoms, 360 k-points, 5 steps) to 45 s (16 atoms, 384 k-points, 4 steps) on 16 vCPUs (AMD EPYC), summing to 80 s.", "r²SCAN single point with band energies (16 atoms, 384 k-points, bands at 113 k-points, spin-polarised): 56 s on 16 vCPUs (AMD EPYC).", "r²SCAN single point with density of states (16 atoms, 5×5×5 k-mesh, 10×10×10 k-mesh for the density of states, spin-polarised): 43 s on 16 vCPUs (AMD EPYC).", "r²SCAN+SOC single point with density of states (16 atoms, 5×5×5 k-mesh, 10×10×10 k-mesh for the density of states): 81 s on 16 vCPUs (AMD EPYC).", "Together these used 1.8 vCPU-hours."]}}